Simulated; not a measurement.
{"formula": "MgInF6", "space_group": "Fm-3m", "property": "optical response and colour of a metal", "method": {"name": "r²SCAN", "program": "dft", "known_error": "In our tests on 21 metals, its reflectance near 633 nm missed the measured one by 4 percentage points in the median, but by 19 to 28 in copper, TiN and AuAl₂, and in an earlier test by 38 in VN."}, "notes": ["The spectrum is that of independent particles, without local fields or spin–orbit coupling. The free electrons' damping isn't calculated, but taken as 0.1 eV. The transitions between bands are smeared by 0.1 eV, and their lifetimes, which would smooth peaks and dips, are left out.", "A reflectance is a flat surface's at normal incidence, and the colour is that of its mirror reflection in daylight. They and ε are means over polarisations. The film is free-standing and has that mean ε, and the sunlight is AM1.5G. The sphere is far smaller than the wavelength, and a value for a range is a mean over photon energy.", "These are the figures of the magnetic order that is given, and can change much with that order. The plasma energy and colour can be far off if the moments are false.", "The lowest plasmon is taken as the first energy at which ε₁ rises through zero with an ε₂ under 2, or under 5 if that zero is sharp. The strongest peak of energy loss can lie far higher.", "The remaining notes are on the crystal's structure and ground state.", "r²SCAN can give a metal moments that are too large, or that the real one lacks, and can choose the wrong order."], "caution": "The crystal's structure or ground state is in some doubt; see the notes after the results.", "structure": {"cell": {"a": 8.061}, "sites": [["Mg", "4a", 0, 0, 0], ["In", "4b", 0.5, 0.5, 0.5], ["F", "24e", 0.2433, 0, 0]], "relaxed_in": "r²SCAN", "starting_structure": "a calculated one from the Alexandria database"}, "values": {"unscreened_plasma_energy_of_free_electrons_eV": 1.36, "lowest_plasmon_eV": 1.39, "interband_onset_eV": null, "width_of_clear_window_above_plasmon_eV": 9.01, "reflectance_percent": {"450 nm": 1, "550 nm": 0, "633 nm": 0, "650 nm": 0}, "permittivity_at_633_nm": {"ε1": 1.0, "ε2": 0.02}, "interband_ε2": {"0.5 eV": 1.3, "0.75 eV": 0.85, "1 eV": 1.1, "1.25 eV": 0.61, "1.5 eV": 0.15, "2 eV": 0.0, "3 eV": 0.01, "5 eV": 0.0}, "colour_CIELAB": {"L*": 3, "a*": 0, "b*": -8, "C*": 8}, "sunlight_absorbed_by_an_opaque_piece_percent": 85, "daylight_through_a_10_nm_film_percent": 100, "absorption_of_a_small_sphere_in_water_um2_per_um3": {"400 to 700 nm": 0.24, "700 to 1350 nm": 6.7}, "mean_interband_ε2_from_800_to_2500_nm": 0.78}, "ground_state": {"method": "r²SCAN", "program": "dft", "energy_above_hull_meV_per_atom": 167, "magnetic_order": "ferromagnetic"}, "notes_on_the_results": {"notes": ["With the transitions between bands, the lowest plasmon lies at 1.39 eV, where the mean ε₁ rises through zero and ε₂, with the free electrons' part, is 0.37.", "The mean ε₂ of the transitions between bands is already over 1 at 0.3 eV, the lowest energy that is looked at, so no onset is given. But it falls under 1 higher up. Counting only energies below 5 eV, it stays there longest from 1.14 eV, and that stretch ends at 10.40 eV. It stays under 1 from the plasmon up to 10.40 eV, which is a clear window of 9.01 eV.", "Between 0.5 and 5 eV, a small sphere of it in water absorbs with its most prominent peak at 0.66 eV, where its cross-section for each volume is 47 μm² per μm³ and ε is −3.3 + 1.5i. The sphere's plasmon needs ε₁ near −3.5 and a small ε₂.", "The remaining notes are on the crystal's structure and ground state.", "The crystal's carriers and moments are those of holes in its anions' p bands. A functional without exact exchange spreads such holes too far, and so can a hybrid on the same symmetric structure. A real crystal would probably trap them, on single anions or in bonds between two, and not be a magnetic metal."]}, "run_times": {"this_property": ["r²SCAN single point with independent-particle optics (8 atoms, 9×9×9 k-mesh, 73 bands, k·p interpolation between the k-points, spin-polarised): 36 s on 4 vCPUs (AMD EPYC)."]}}